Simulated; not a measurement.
{"material": "amorphous SiO₂/largely crystalline HfO₂ with an oxide layer of 50% Lu and 50% Pa", "family": "dipole layers between amorphous silica and largely crystalline hafnia", "design": {"dopant": "Lu", "codopant": "Pa", "share": 50}, "added_cations_1e14_per_cm2": {"Lu": 3.63, "Pa": 3.63}, "method": "Learned potentials made this structure. NEP89 quenched the two films, and PET-MAD relaxed them, and then, with every mass set to 25 u, melted the middle of the stack at 5000 K, held it at 3200 K for 4.5 ps, cooled it to 1400 K in 9 ps and then to 100 K, and relaxed it. r²SCAN at 500 eV (PAW, Γ point, dipole correction) then relaxed it for up to 12 steps, towards 0.12 eV/Å. Atoms tagged 0 stayed where the potentials put them, and those tagged 2 moved as one body. The undoped stacks' and crystalline oxides' values were calculated beforehand in the DFT code, with the same PAW files. A threshold shift is the vacuum step of a blank, which is the same stack with a layer of HfO₂, less this stack's.", "check_against_measurements": "This method missed its check: for six elements, differences between mean shifts were 0.32 V off, where 0.25 was allowed and predicting no change gives 0.44. That supports a large change's direction, and not its size. The other quantities are unchecked. No measured shift was compared for Lu. No measured shift was compared for Pa.", "limits": "There is no silicon channel, gate metal or fixed charge, and the layer was put at the interface by hand. The potentials have no explicit long-range electrostatics. PET-MAD's energies favour large dipoles more than r²SCAN's do, so it probably exaggerates differences between layers. The slab's free faces can set its gap. The melt's height is fixed by an assumed volume for each oxide, which the added thickness mostly repeats.", "note": "This is one small glass. Its step scatters from glass to glass by 0.6 to 1.2 V, depending on the layer, so only the mean of many is a prediction. A state's shares are as the DFT code divides it among the atoms, and another division would give other shares.", "zero_of_the_shifts": "The blank only adds HfO₂ to HfO₂, which should shift nothing, yet its vacuum step lies 0.26 ± 0.05 V from that of the stack with no layer, for an unknown cause. So the zero of these shifts is unsure by about that much, and those from the blank were mostly more negative than the measured ones.", "threshold_shift_of_all_cells_V": {"mean": 0.011, "standard_error": 0.061, "cells": 128, "mean_from_the_stack_with_no_layer": 0.276}, "r2SCAN": {"vacuum_step_hafnia_less_silica_eV": -2.435, "slab_gap_eV": 1.27, "highest_filled_state_shares": {"O": 0.88, "Si": 0.02, "Hf": 0.0, "Pa": 0.0, "Lu": 0.09}, "lowest_empty_state_shares": {"O": 0.09, "Si": 0.0, "Hf": 0.0, "Pa": 0.9, "Lu": 0.0}, "threshold_shift_V": 0.827, "largest_force_left_eV_per_angstrom": 0.114, "dopants": {"Lu": {"effective_coordination_number": 5.47, "oxygen_bond_angstrom": 2.237, "share_of_its_oxygens_on_Si": 0.68, "share_of_its_oxygens_on_Hf": 0.36}, "Pa": {"effective_coordination_number": 5.39, "oxygen_bond_angstrom": 2.169, "share_of_its_oxygens_on_Si": 0.3, "share_of_its_oxygens_on_Hf": 0.7}}, "Si_O_Si_bridges": 38, "oxygens_on_one_Si": 20, "O_O_bonds": 0}, "structure_from_the_learned_potentials": {"cell_angstrom": [10.5, 10.5, 29.0], "elements": "O O O Si O Si O Si O O O Si Si O Si O Si O O Si O O O Si Si O O O Si Si O Si O Si O Si O Si O Si O O Si O Si O O O O Si O O O O O O O O O O Si O Si O Si O O O O O Si O Hf Hf O Hf O O O O O O Hf O Hf Hf O Hf O Hf O O O O O Hf Hf Hf O O Hf O Hf O O O O Hf Hf O O O Hf O O O Hf O O Hf O O O Hf O O O O O O Hf O Hf O O O Hf O O Hf O O Hf O O O O O O O Pa Pa O O Lu O Lu Lu Pa O O O O Lu O O Pa O", "tags": "111010011010001111101001000000111001010101100100101101010011110010001110222112122122121111221112111212121121212122121122212221212111212212121221111111111111111111111111", "positions_angstrom": [[2.838, 5.668, 9.817], [5.474, 1.504, 12.595], [4.473, 0.54, 9.679], [3.048, 6.274, 8.312], [8.812, 7.344, 10.83], [3.704, 4.766, 5.846], [3.866, 1.414, 7.357], [3.523, 10.229, 10.684], [0.361, 8.559, 12.275], [5.513, 8.206, 5.232], [7.507, 5.641, 12.277], [8.765, 9.824, 6.165], [5.03, 0.634, 8.174], [2.208, 0.648, 5.408], [9.715, 0.277, 14.869], [6.306, 8.946, 9.388], [5.714, 7.529, 8.855], [8.47, 9.716, 11.624], [8.506, 1.693, 9.675], [8.962, 6.721, 6.356], [4.042, 8.855, 17.66], [8.94, 5.704, 7.635], [10.147, 10.12, 5.32], [2.942, 4.352, 10.722], [7.987, 1.631, 8.151], [7.657, 6.452, 5.385], [0.04, 3.918, 8.793], [5.44, 9.821, 7.282], [5.764, 9.775, 5.675], [8.961, 4.293, 8.432], [4.408, 9.226, 11.599], [7.039, 9.387, 14.85], [0.756, 1.243, 8.992], [3.611, 1.467, 5.757], [2.461, 5.691, 5.244], [7.344, 4.39, 13.356], [8.666, 0.412, 7.354], [0.68, 5.051, 12.84], [1.766, 6.825, 7.49], [0.973, 10.136, 8.994], [6.324, 6.992, 7.429], [8.31, 4.723, 9.875], [4.863, 2.975, 12.65], [6.371, 1.542, 8.224], [6.106, 6.777, 5.824], [2.155, 0.662, 14.577], [8.414, 3.063, 7.502], [5.112, 5.533, 5.421], [2.298, 9.668, 9.802], [1.471, 6.856, 5.881], [6.004, 6.63, 10.172], [10.286, 9.325, 9.748], [4.819, 0.511, 5.08], [4.339, 3.739, 11.298], [8.879, 8.308, 6.761], [0.499, 3.815, 13.901], [3.632, 4.993, 7.467], [3.628, 3.132, 5.434], [10.133, 0.88, 13.385], [2.234, 3.115, 9.965], [9.685, 8.754, 11.148], [8.065, 3.1, 12.796], [1.202, 9.896, 5.827], [1.726, 8.403, 5.347], [8.628, 5.727, 11.102], [1.096, 9.805, 7.431], [4.09, 7.516, 8.51], [7.354, 10.024, 5.348], [0.153, 2.389, 11.241], [2.065, 4.649, 12.083], [0.687, 2.689, 9.686], [10.402, 6.494, 5.614], [4.136, 9.425, 23.486], [9.393, 9.42, 23.498], [5.283, 0.672, 23.92], [5.488, 7.492, 18.635], [1.936, 4.194, 20.296], [0.357, 2.42, 22.102], [3.908, 6.223, 18.069], [5.608, 5.924, 22.101], [5.279, 4.175, 23.915], [7.015, 5.953, 18.197], [4.132, 5.922, 23.485], [8.139, 2.421, 21.915], [4.005, 3.59, 15.626], [1.474, 0.672, 22.384], [9.536, 6.281, 16.751], [2.842, 9.44, 19.664], [9.38, 7.463, 19.637], [8.243, 5.749, 19.855], [0.36, 9.422, 22.103], [8.134, 5.924, 21.914], [1.169, 2.239, 18.502], [6.868, 4.264, 20.297], [5.665, 4.02, 16.562], [1.469, 7.671, 22.38], [3.707, 7.335, 16.144], [2.812, 2.392, 19.812], [6.915, 7.54, 20.266], [2.843, 0.677, 23.859], [7.558, 6.31, 16.179], [0.036, 7.667, 23.913], [2.678, 6.035, 19.654], [5.279, 7.673, 23.917], [6.513, 9.318, 18.48], [4.11, 7.777, 20.066], [8.097, 0.673, 23.877], [5.236, 0.223, 17.521], [4.134, 2.422, 23.488], [1.719, 0.603, 20.385], [2.882, 5.919, 21.896], [8.716, 0.633, 19.905], [1.47, 4.17, 22.381], [2.888, 9.433, 21.898], [5.731, 4.053, 13.542], [5.614, 9.425, 22.106], [6.199, 3.54, 18.426], [10.255, 1.307, 16.007], [2.839, 4.174, 23.854], [9.391, 2.418, 23.498], [0.354, 5.919, 22.098], [3.858, 0.632, 19.047], [8.094, 7.673, 23.871], [6.724, 4.173, 22.397], [0.036, 4.169, 23.916], [8.123, 0.111, 14.796], [2.886, 2.42, 21.897], [4.314, 3.463, 19.138], [2.84, 7.674, 23.849], [5.741, 10.065, 15.618], [8.2, 9.187, 19.601], [3.569, 2.887, 13.712], [9.388, 5.918, 23.497], [1.567, 9.699, 18.007], [8.093, 4.172, 23.871], [8.143, 9.43, 21.915], [1.259, 8.261, 14.071], [0.04, 0.67, 23.918], [1.576, 7.736, 20.096], [6.728, 0.674, 22.4], [9.27, 9.312, 17.908], [5.613, 2.423, 22.107], [6.724, 7.674, 22.398], [8.364, 3.399, 18.247], [9.745, 4.446, 20.203], [2.813, 0.663, 11.893], [7.838, 8.102, 15.392], [2.018, 3.248, 16.137], [7.83, 5.0, 14.766], [1.266, 5.925, 18.156], [1.753, 1.146, 16.749], [1.487, 1.981, 13.037], [6.364, 1.606, 18.272], [3.255, 8.491, 14.408], [4.495, 10.236, 13.529], [1.557, 7.441, 16.054], [8.595, 1.428, 11.694], [1.031, 5.226, 15.968], [0.196, 7.838, 17.856], [0.84, 6.283, 13.887], [0.023, 9.388, 15.127], [3.236, 5.454, 15.478], [10.065, 5.288, 11.735], [6.571, 8.329, 11.328], [6.328, 9.089, 13.422], [3.955, 1.571, 16.475], [9.494, 2.518, 19.663], [5.656, 7.134, 16.368]]}, "structure_after_r2SCAN": {"cell_angstrom": [10.5, 10.5, 29.0], "elements": "O O O Si O Si O Si O O O Si Si O Si O Si O O Si O O O Si Si O O O Si Si O Si O Si O Si O Si O Si O O Si O Si O O O O Si O O O O O O O O O O Si O Si O Si O O O O O Si O Hf Hf O Hf O O O O O O Hf O Hf Hf O Hf O Hf O O O O O Hf Hf Hf O O Hf O Hf O O O O Hf Hf O O O Hf O O O Hf O O Hf O O O Hf O O O O O O Hf O Hf O O O Hf O O Hf O O Hf O O O O O O O Pa Pa O O Lu O Lu Lu Pa O O O O Lu O O Pa O", "tags": "111010011010001111101001000000111001010101100100101101010011110010001110222112122122121111221112111212121121212122121122212221212111212212121221111111111111111111111111", "positions_angstrom": [[2.776, 5.683, 9.806], [5.446, 1.524, 12.508], [4.434, 0.539, 9.665], [3.048, 6.274, 8.312], [8.751, 7.348, 10.767], [3.704, 4.766, 5.846], [3.866, 1.414, 7.357], [3.461, 10.23, 10.642], [0.282, 8.574, 12.206], [5.513, 8.206, 5.232], [7.433, 5.667, 12.239], [8.765, 9.824, 6.165], [5.03, 0.634, 8.174], [2.208, 0.648, 5.408], [9.62, 0.311, 14.766], [6.272, 8.934, 9.395], [5.706, 7.513, 8.842], [8.387, 9.695, 11.609], [8.51, 1.698, 9.669], [8.962, 6.721, 6.356], [3.92, 8.934, 17.53], [8.94, 5.704, 7.635], [10.147, 10.12, 5.32], [2.898, 4.362, 10.688], [7.987, 1.631, 8.151], [7.657, 6.452, 5.385], [0.04, 3.918, 8.793], [5.44, 9.821, 7.282], [5.764, 9.775, 5.675], [8.961, 4.293, 8.432], [4.312, 9.231, 11.582], [6.948, 9.451, 14.759], [0.735, 1.238, 8.983], [3.611, 1.467, 5.757], [2.461, 5.691, 5.244], [7.253, 4.42, 13.308], [8.666, 0.412, 7.354], [0.606, 5.079, 12.765], [1.766, 6.825, 7.49], [0.924, 10.129, 8.975], [6.324, 6.992, 7.429], [8.255, 4.702, 9.848], [4.816, 2.985, 12.558], [6.371, 1.542, 8.224], [6.106, 6.777, 5.824], [2.034, 0.678, 14.456], [8.414, 3.063, 7.502], [5.112, 5.533, 5.421], [2.231, 9.64, 9.798], [1.471, 6.856, 5.881], [5.992, 6.592, 10.143], [10.205, 9.347, 9.704], [4.819, 0.511, 5.08], [4.319, 3.786, 11.23], [8.879, 8.308, 6.761], [0.427, 3.844, 13.823], [3.632, 4.993, 7.467], [3.628, 3.132, 5.434], [10.059, 0.924, 13.299], [2.201, 3.094, 9.982], [9.6, 8.757, 11.086], [7.972, 3.134, 12.75], [1.202, 9.896, 5.827], [1.726, 8.403, 5.347], [8.542, 5.74, 11.046], [1.096, 9.805, 7.431], [4.09, 7.516, 8.51], [7.354, 10.024, 5.348], [0.092, 2.407, 11.211], [2.002, 4.654, 12.041], [0.657, 2.68, 9.662], [10.402, 6.494, 5.614], [3.986, 9.49, 23.313], [9.242, 9.485, 23.325], [5.132, 0.737, 23.747], [5.357, 7.576, 18.497], [1.77, 4.253, 20.132], [0.206, 2.485, 21.929], [3.808, 6.274, 17.935], [5.458, 5.989, 21.928], [5.128, 4.24, 23.742], [6.854, 6.013, 18.044], [3.982, 5.986, 23.312], [7.988, 2.485, 21.742], [3.914, 3.637, 15.461], [1.324, 0.737, 22.211], [9.419, 6.354, 16.662], [2.71, 9.51, 19.477], [9.244, 7.477, 19.487], [8.118, 5.744, 19.673], [0.209, 9.487, 21.93], [7.984, 5.988, 21.742], [1.011, 2.3, 18.345], [6.631, 4.394, 20.157], [5.534, 4.128, 16.415], [1.318, 7.736, 22.207], [3.596, 7.375, 16.01], [2.645, 2.47, 19.65], [6.79, 7.58, 20.097], [2.692, 0.742, 23.686], [7.447, 6.38, 16.063], [-0.114, 7.731, 23.74], [2.555, 6.075, 19.478], [5.128, 7.737, 23.744], [6.366, 9.433, 18.397], [3.975, 7.85, 19.923], [7.946, 0.737, 23.704], [5.141, 0.324, 17.397], [3.983, 2.486, 23.315], [1.571, 0.663, 20.217], [2.731, 5.983, 21.724], [8.534, 0.714, 19.75], [1.32, 4.235, 22.208], [2.737, 9.498, 21.725], [5.634, 4.067, 13.503], [5.464, 9.49, 21.934], [6.032, 3.671, 18.271], [10.172, 1.339, 15.902], [2.689, 4.238, 23.681], [9.24, 2.482, 23.325], [0.203, 5.984, 21.925], [3.677, 0.737, 18.839], [7.943, 7.738, 23.698], [6.574, 4.238, 22.224], [-0.115, 4.234, 23.743], [8.027, 0.181, 14.668], [2.736, 2.485, 21.724], [4.134, 3.544, 18.949], [2.689, 7.739, 23.676], [5.671, 10.149, 15.534], [8.071, 9.233, 19.458], [3.491, 2.861, 13.576], [9.238, 5.983, 23.324], [1.428, 9.768, 17.837], [7.942, 4.236, 23.698], [7.992, 9.495, 21.742], [1.153, 8.303, 13.989], [-0.11, 0.734, 23.745], [1.432, 7.812, 19.848], [6.578, 0.738, 22.228], [9.13, 9.331, 17.786], [5.462, 2.487, 21.934], [6.573, 7.738, 22.225], [8.234, 3.663, 18.256], [9.564, 4.413, 20.267], [2.755, 0.712, 11.821], [7.752, 8.167, 15.284], [1.937, 3.268, 16.018], [7.744, 5.024, 14.713], [1.155, 5.931, 18.01], [1.673, 1.192, 16.63], [1.415, 2.01, 12.926], [6.255, 1.742, 18.095], [3.145, 8.532, 14.313], [4.377, 10.292, 13.471], [1.446, 7.482, 15.971], [8.469, 1.415, 11.686], [0.918, 5.239, 15.846], [0.092, 7.879, 17.754], [0.752, 6.321, 13.802], [-0.108, 9.409, 15.035], [3.119, 5.49, 15.352], [9.988, 5.304, 11.669], [6.499, 8.304, 11.322], [6.209, 9.137, 13.364], [3.862, 1.615, 16.281], [9.37, 2.561, 19.569], [5.546, 7.232, 16.235]]}, "run_times": ["melt and quench of 2 cells with the learned potential PET-MAD, 64 runs (168 atoms): 2,762 to 5,632 s each on 4 vCPUs (AMD EPYC, Intel Xeon).", "r²SCAN relaxation, 128 runs (168 atoms): 359 to 2,607 s each on 16 vCPUs (AMD EPYC, Intel Xeon).", "HSE06 single point, 4 runs (168 atoms): 468 to 1,078 s each on 16 vCPUs (AMD EPYC, Intel Xeon)."]}